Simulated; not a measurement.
{"formula": "Ca2Zn5Sn", "space_group": "Cmcm", "property": "plasma frequency and Fermi velocity", "method": {"name": "r²SCAN", "program": "The DFT code and BoltzTraP2 26.3.1", "known_error": "In our tests on 28 metals, its plasma frequencies missed the measured ones by 13% in the median and were mostly too high, most of all in the magnets Fe and FeSn, at 1.7 and 2.6 times the measured."}, "notes": ["BoltzTraP2 interpolated the bands from 2024 irreducible k-points. The sums over the Fermi surface are at 300 K, without spin–orbit coupling. The plasma frequency is Drude's, unscreened. All electrons are taken to have one mean free path λ, which isn't calculated. Correlations that make electrons heavier are left out."], "values": {"plasma_frequency_eV": 3.84, "rms_fermi_velocity_1e5_m_per_s": 4.93, "resistivity_times_mean_free_path_1e-16_ohm_m2": 17.5, "lowest_plasma_frequency_eV": 3.31, "highest_plasma_frequency_eV": 4.14, "resistivity_times_mean_free_path_along_best_axis_1e-16_ohm_m2": 15.6, "resistivity_times_mean_free_path_along_worst_axis_1e-16_ohm_m2": 22.5}, "structure": {"cell": {"a": 4.428, "b": 16.179, "c": 9.122}, "sites": [["Ca", "4a", 0, 0, 0], ["Ca", "4c", 0, 0.2011, 0.25], ["Zn", "4c", 0, 0.3916, 0.25], ["Zn", "8f", 0, 0.1858, 0.6116], ["Zn", "8f", 0, 0.3429, 0.5133], ["Sn", "4c", 0, 0.5567, 0.25]], "relaxed_in": "r²SCAN", "starting_structure": "a calculated one, made by putting other elements into a structure from the Materials Project or the Crystallography Open Database and relaxing it with the learned potential PET-OMat"}, "ground_state": {"method": "r²SCAN", "program": "dft", "energy_above_hull_meV_per_atom": 41, "magnetic_order": "none"}, "notes_on_the_results": {"notes": ["The plasma frequency is 4.14 eV along c, 4.03 along a and 3.31 along b, with a root mean square of 3.84. On their own k-mesh, these sums have 0.48 states per eV and atom at the Fermi level.", "The resistivity times λ is 15.6 × 10⁻¹⁶ Ω m² along c, 15.8 along a and 22.5 along b, with a harmonic mean of 17.5."]}, "run_times": {"this_property": ["r²SCAN single point with band energies, 10 runs (16 atoms, 144 k-points): from 15 s (bands at 64 k-points) to 67 s (bands at 1,012 k-points) on 16 vCPUs (AMD EPYC), summing to 6.4 min.", "BoltzTraP2, band interpolation and Boltzmann transport, 5 runs (16 atoms, 10 bands): from 4 s (64 irreducible k-points) to 24 s (2,024 irreducible k-points) on 4 vCPUs (AMD EPYC), summing to 50 s.", "Together these used 1.8 vCPU-hours."]}}